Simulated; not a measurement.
{"formula": "C", "crystal": "diamond", "space_group": "Fd-3m", "property": "how much a point defect lowers the lattice thermal conductivity", "of": {"defect": "Gd on C's site", "site": "8a (0.125, 0.125, 0.125)", "charge": 0, "unpaired_electrons": 1, "guest's_distance_from_that_site_in_r²SCAN_Å": 0.26, "masses_amu": {"Gd": 157.2, "C": 12.0}, "1e20_per_cm3_as_percent_of_the_atoms": 0.056}, "series": ["Defects on C's site in diamond, at a charge of 0, as scatterers of heat", "Gd on C's site in diamond, at each charge, as a scatterer of heat", "Gd on C's site in different crystals, at a charge of 0, as a scatterer of heat"], "method": {"programs": "VASP 6.6.1 for the forces, phono3py 4.13 for three-phonon scattering and the Boltzmann equation, FourPhonon 1.3 for four-phonon scattering, and our own scripts for the sum over the three lowest branches, isotope scattering (by Tamura's formula), relaxations, force constants and T-matrix", "steps": ["The defect's spin and starting structure were taken from a separate search of ours in VASP, among several structures. By that search's energies in r²SCAN, set against HSE06's band edges, this is its stable charge for Fermi levels from 1.41 to 2.48 eV above the valence-band top, in a gap of 5.3 eV.", "It was relaxed in r²SCAN in supercells of 64 and 216 sites, and from r²SCAN's structure in HSE06 and in PBEsol in 64, each at that method's own lattice constants, with its spin held. Since one k-point can distort a defect in the small supercell, r²SCAN relaxed it there with 4 symmetric ones, and the force that one alone then leaves was taken out of the other two methods' relaxations. Its distances and stretching constants are given for the large supercell in r²SCAN, and for the small one in the other two. ", "In each of those, force constants were calculated for the guest and its first neighbours, and for any far-moved or spin-bearing atoms and their neighbours, by moves of ±0.02 Å, with symmetry used for equivalent atoms. HSE06 and PBEsol take the change from the small supercell to the large one from r²SCAN. Further out, to about 7 Å, the change in the force constants comes from the defect's strain and the pure crystal's third-order constants.", "Each phonon's rate of scattering is the T-matrix's, which holds to all orders for one defect in an endless crystal (after Mingo and others, 2010). It's averaged over the defect's orientations, multiplied by the concentration, and added to the phonon's other rates. A rate that is given for a frequency is a weighted mean over the phonons within about 12% of it, each scaled to it as the fourth power (or within about 20% and as the square, for the pure crystal's). So near a sharp resonance it can be far from the rate at that very frequency. Mass and bonds interfere, so their separate parts don't add up to the whole. A resonance here is a frequency at which one scattering channel's phase shift rises through an odd multiple of π/2, where that channel scatters as strongly as it can. It may be sharp or very broad, and is counted only if the shift goes on by at least 0.1π before it falls back. The shifts are found with the crystal's spectrum smoothed over about 0.2% of its highest frequency, so a resonance that needs a sharper feature of that spectrum, such as a flat band's edge, isn't counted. In 200 tests on coarser grids of frequencies and wavevectors, 96% gave the same result within 3%. In the others the lowest resonance moved by up to 60%, or was found on only one grid.", "The pure crystal was relaxed in each method, at 0 K and with no thermal expansion. HSE06's was relaxed in r²SCAN with the hybrid's change in the forces and stress added, as found in a supercell of 64 atoms.", "Its harmonic force constants come from moving each atom by ±0.02 Å, in r²SCAN in a supercell of 216 atoms. HSE06's and PBEsol's are those, plus the method's own difference from r²SCAN in 64 atoms. Each supercell has one k-point, away from Γ, and a cutoff of 420 eV.", "Its third- and fourth-order constants were fitted to the forces in small, randomly shaken supercells, in r²SCAN and in PBEsol. HSE06 has no fit of its own. It takes r²SCAN's, with the third order multiplied by 1.06, the ratio of the two methods' cubic forces in one shaken supercell.", "The conductivity is the lattice's alone, with three-phonon, four-phonon and natural isotope scattering, and is a mean over directions unless one is named. Relaxation times were summed over a mesh of 29,791 wavevectors, except in the three lowest branches, which our own script summed over 6,000 distinct ones that crowd towards Γ. There the three- and four-phonon rates are interpolated, with the three-phonon ones near Γ calculated on meshes two and four times as fine. For longer waves than were calculated, both are taken to fall as the square of the frequency. What the full solution of the Boltzmann equation adds to the relaxation times' result was taken from a mesh of 9,261 wavevectors, and the tunnelling between branches was added."], "known_error": "This method missed our pass mark against measurements at 300 K. For 11 impurities that give few free carriers, r²SCAN's added thermal resistivity is typically off by a factor of 1.6, either way, where the mark was 1.5. The worst three are off by 2.5 to 3, and the conductivity itself typically by 22%. Of 21 pairs of their samples that differ clearly, 15 are in the right order. A twelfth impurity gave no result. The change in the force constants is cut off beyond the nearest atoms, in every method alike. Against r²SCAN's own forces for a frozen sound wave, on ten dopants, that put the bonds' part of the scattering off by about 10% in the middle of the acoustic band, and by a typical factor of 1.5 (2.7 at worst) at the lowest frequencies tested, either way. Against published calculations of 12 defects, r²SCAN's added resistivity is within 40% for nine. For three shallow dopants it's about two to four times smaller than theirs, which we haven't explained."}, "results": {"r²SCAN": {"mean_conductivity_at_300_K_W_per_m_K": {"pure": 2250, "1e17 per cm³": 2210, "1e18 per cm³": 2000, "1e19 per cm³": 1210, "1e20 per cm³": 315, "1e21 per cm³": 62.2}, "defects_per_cm3_that_lower_it_by": {"a tenth": 8.7e+17, "half": 1.2e+19}, "with_1e20_defects_per_cm3": {"fall_at_300_K_percent": 86, "added_thermal_resistivity_at_300_K_m_K_per_kW": 2.7, "conductivity_at_300_K_with_part_of_the_scattering_W_per_m_K": {"the change of mass alone": 496, "the change of the bonds alone": 357}, "other_conductivities_W_per_m_K": {"at 200 K": {"pure": 4770, "with_defects": 332}, "at 400 K": {"pure": 1540, "with_defects": 324}, "at 600 K": {"pure": 964, "with_defects": 315}, "with boundaries that limit free paths to 20 nm, at 300 K": {"pure": 77.9, "with_defects": 57.4}, "with boundaries that limit free paths to 100 nm, at 300 K": {"pure": 314, "with_defects": 139}, "with boundaries that limit free paths to 1000 nm, at 300 K": {"pure": 1220, "with_defects": 229}}, "below_which_half_of_the_heat_is_carried_by_relaxation_times_at_300_K": {"frequency_THz": {"pure": 14}, "free_path_nm": {"pure": 500}}, "mean_scattering_rates_of_phonons_at_300_K_per_ns": {"4 THz": {"by_the_defects": 320, "by_their_mass_alone": 15, "by_their_bonds_alone": 17, "in_the_pure_crystal": 4.3}, "6 THz": {"by_the_defects": 43, "by_their_mass_alone": 690, "by_their_bonds_alone": 610, "in_the_pure_crystal": 8.7}, "8 THz": {"by_the_defects": 47, "by_their_mass_alone": 390, "by_their_bonds_alone": 270, "in_the_pure_crystal": 13}, "12 THz": {"by_the_defects": 120, "by_their_mass_alone": 83, "by_their_bonds_alone": 230, "in_the_pure_crystal": 19}, "16 THz": {"by_the_defects": 190, "by_their_mass_alone": 56, "by_their_bonds_alone": 190, "in_the_pure_crystal": 21}, "24 THz": {"by_the_defects": 160, "by_their_mass_alone": 76, "by_their_bonds_alone": 150, "in_the_pure_crystal": 40}}}, "lowest_resonance": {"frequency_THz": 2.2}, "the_guest's_neighbours": [{"to": "2 C", "distance_Å": 1.97, "stretching_constant_eV_per_Å2": 26.9}, {"to": "1 C", "distance_Å": 2.04, "stretching_constant_eV_per_Å2": 26.4}, {"to": "1 C", "distance_Å": 2.06, "stretching_constant_eV_per_Å2": 25.1}], "C's_neighbours_in_the_pure_crystal": [{"to": "4 C", "distance_Å": 1.54, "stretching_constant_eV_per_Å2": 13.8}], "principal_stiffnesses_against_moving_that_atom_alone_eV_per_Å2": {"Gd": [22.7, 39.3, 52.2], "C in the pure crystal": [46.2, 46.2, 46.2]}}, "HSE06": {"no_result": "In r²SCAN, its distortion in the large supercell is much like that in the small one, but turned or mirrored. So the force constants that HSE06 takes from r²SCAN don't fit its own, and no values are given."}, "PBEsol": {"no_result": "In r²SCAN, its distortion in the large supercell is much like that in the small one, but turned or mirrored. So the force constants that PBEsol takes from r²SCAN don't fit its own, and no values are given."}}, "agreement": "Fewer than two methods gave a result, so there's nothing to compare.", "structure": {"host": {"cell_in_Å": {"r²SCAN": {"a": 3.561}, "HSE06": {"a": 3.543}, "PBEsol": {"a": 3.555}}, "sites_in_r²SCAN": [["C", "8a", 0.125, 0.125, 0.125]], "origin_choice": 2, "starting_structure": "a measured one from the Crystallography Open Database"}, "the_guest's_place_in_r²SCAN_as_fractions_of_the_cell": [0.131, 0.119, 0.052], "nearby_atoms_in_r²SCAN_in_Å_from_the_guest_with_x_along_a_and_y_in_the_plane_of_a_and_b": [["Gd", 0.0, 0.0, 0.0], ["C", 1.21, 1.26, -0.91], ["C", -1.26, -1.21, -0.91], ["C", 1.05, -1.05, 1.39], ["C", -1.09, 1.09, 1.37], ["C", -0.08, -1.83, -1.58], ["C", 1.83, 0.08, -1.58], ["C", 0.03, 1.88, -1.57], ["C", -1.88, -0.03, -1.57], ["C", 1.79, -1.79, 0.3], ["C", -1.83, 1.83, 0.3], ["C", -1.89, -1.84, 0.25], ["C", 1.84, 1.89, 0.25], ["C", 0.86, -0.86, -2.42], ["C", -0.9, 0.9, -2.42], ["C", -0.01, -1.8, 2.09], ["C", 1.8, 0.01, 2.09]]}, "notes": {"on all the methods": ["These values are for this defect alone, spread at random, with no clusters or precipitates. The higher concentrations may be far more than the crystal can dissolve.", "Scattering by the defect's spin, or by its hopping between equivalent distortions, is left out.", "The 4f electrons of Gd are held in the core, as many as Gd³⁺ has.", "Spin–orbit coupling is left out.", "In r²SCAN, the added resistivity at 1e20 per cm³ changes by 0.76% without the finest mesh of wavevectors, by relaxation times.", "In the small supercell, one k-point leaves a force of up to 1.51 eV/Å in r²SCAN on the structure that was relaxed with several. So the defect feels its periodic images strongly there, and the other methods' differences from r²SCAN are less sure.", "The pure crystal's own force constants and scattering rates were calculated once beforehand, in 65 core-hours, which the runs below leave out."], "on r²SCAN": ["In the large supercell it relaxed to roughly a turned or mirrored copy of its structure in the small one, with an atom 0.37 Å away from its place there. So only the large supercell's force constants are used."]}, "run_times": ["r²SCAN relaxation in VASP, 4 runs (64 to 216 atoms): 543 to 1,640 s each on 32 vCPUs (AMD EPYC).", "r²SCAN relaxation in VASP (64 atoms): 81 s on 16 vCPUs (AMD EPYC).", "r²SCAN force constants in VASP (64 atoms): 2,860 s on 16 vCPUs (AMD EPYC).", "the change in the force constants, and the supercell's stability, 4 runs: 2 to 3 s each on 4 vCPUs (AMD EPYC).", "r²SCAN force constants in VASP, 9 runs (216 atoms): 745 to 1,392 s each on 32 vCPUs (AMD EPYC, Intel Xeon).", "the T-matrix, and the Boltzmann equation in phono3py: 446 s on 16 vCPUs (AMD EPYC).", "the scattering's phase shifts, for any resonances: 78 s on 16 vCPUs (Intel Xeon).", "HSE06 relaxation in VASP (64 atoms): 326 s on 16 vCPUs (Intel Xeon).", "HSE06 single point, with the orbitals' phases, in VASP (64 atoms): 166 s on 16 vCPUs (AMD EPYC).", "HSE06 force constants in VASP, 2 runs (64 atoms): 1,016 to 4,849 s each on 16 vCPUs (AMD EPYC).", "PBEsol relaxation in VASP (64 atoms): 107 s on 16 vCPUs (AMD EPYC).", "PBEsol force constants in VASP (64 atoms): 1,309 s on 16 vCPUs (AMD EPYC)."]}